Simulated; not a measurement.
{"formula": "NaAgRhF6", "space_group": "P4_2nm", "property": "orbital make-up of the electronic states", "method": {"name": "r²SCAN, with Löwdin's projections of the states", "program": "our DFT code", "known_error": "In our tests on 61 crystals, our DFT code and VASP agreed within 0.05 eV on a centre and 1 point on a share nine times in ten, but another choice of orbitals often changes a share by 10 to 60% of itself, and typically moves a centre by 0.1 eV, or by 0.3 for an early metal's d and 0.7 for a metal's p."}, "notes": ["Our DFT code projects the states on free atoms' orbitals, made orthogonal by Löwdin's method, and our own script averages over energy, so counts and shares are approximate.", "A shell's centre is the mean energy of the middle 80% of its filled states, over all its element's atoms, and its marks are the means around their 10% and 90% points. Its count includes its share of the bonds, so a formally empty shell has one too.", "What a shell has below the lowest energy that is counted, as in the 2s bands of N, O and F, is left out, so its count can be short.", "Energies are from the Fermi level, and states are counted down to −12 eV. A shell may have gaps between its marks, so its centre is a mean and needn't be a level. Weight in a distant band can pull a mark far out, and the centre too.", "Densities of states are of both spins, and are converged to about 5%, except beside narrow peaks and in dips. Those at the Fermi level are averaged over about 0.1 eV, so beside a steep edge they take in its tail.", "The rest of the states lies in shells that aren't named, such as most elements' outer s, or in no orbital, as between the atoms. Most metals' empty p shells aren't projected on, so their neighbours' counts and shares take in part of that weight.", "The remaining notes are on the crystal's structure and ground state.", "Without a U, r²SCAN can turn an insulating oxide or halide with moments into a metal.", "r²SCAN can give a metal moments that are too large, or that the real one lacks, and can choose the wrong order."], "caution": "The crystal's structure or ground state is in some doubt; see the notes after the results.", "structure": {"cell": {"a": 4.986, "c": 10.178}, "sites": [["Na", "2a", 0, 0, 0], ["Ag", "2a", 0, 0, 0.3268], ["Rh", "2a", 0, 0, 0.6664], ["F", "4c", 0.1819, 0.1819, 0.8114], ["F", "4c", 0.184, 0.184, 0.5248], ["F", "4c", 0.2261, 0.2261, 0.1607]], "relaxed_in": "r²SCAN", "starting_structure": "a calculated one from the Alexandria database"}, "values": {"filled_shells": {"Ag 4d": {"electrons_per_atom": 9.7, "centre_eV": -1.75, "lower_mark_eV": -4.2, "upper_mark_eV": -0.7}, "Rh 4d": {"electrons_per_atom": 6.8, "centre_eV": -2.92, "lower_mark_eV": -6.6, "upper_mark_eV": -0.3}, "F 2p": {"electrons_per_atom": 5.6, "centre_eV": -4.31, "lower_mark_eV": -6.2, "upper_mark_eV": -2.2}}, "states_at_the_fermi_level_per_eV_per_atom": 0.34, "mean_states_per_eV_per_atom_in_ranges_from_the_fermi_level": {"−1.5 to 0 eV": 0.66, "−0.3 to 0 eV": 0.43, "0 to 0.3 eV": 0.37, "0 to 1.5 eV": 0.073}, "shares_at_the_fermi_level_percent": {"Rh 4d": 46, "F 2p": 29, "Ag 4d": 22, "the rest": 2}, "states_at_the_fermi_level_per_eV_per_atom_of_its_element": {"Ag 4d": 0.68, "Rh 4d": 1.41, "F 2p": 0.15}}, "ground_state": {"method": "r²SCAN", "program": "our DFT code", "energy_above_hull_meV_per_atom": 0, "magnetic_order": "ferromagnetic"}, "notes_on_the_results": {"notes": ["Within 1.5 eV of the Fermi level the density of states, per eV and atom and averaged over about 0.1 eV, is highest (1.08) at −0.55 eV. It stays above half of that from −0.97 to −0.18 eV. Within 1.5 eV of the Fermi level it is lowest (0.000) at +1.20 eV.", "The remaining notes are on the crystal's structure and ground state.", "The ground state leaves out spin–orbit coupling, which is strong on Rh, and can change or remove the moments, and with them the order and any gap."]}, "run_times": {"this_property": ["Our DFT code, r²SCAN single point with density of states (18 atoms, 196 k-points, 1,183-point k-mesh for the density of states, spin-polarised): 1.9 min on 16 vCPUs (Intel Xeon)."]}}